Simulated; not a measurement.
{"subject": "Diffusion of one Ru adatom on monolayer WSe₂", "series": ["Adatoms on monolayer WSe₂, in which the adatom changes", "Ru adatoms on free-standing monolayers, in which the monolayer changes"], "substrate": "The cell has W₁₆Se₃₂ and one adatom, in 13.20 × 13.20 Å at 60°, and is 18.8 Å high. The sheet is free-standing, with no atom held, and its unstrained r²SCAN+rVV10 lattice constant is 3.299 Å. The clean slab was relaxed in each semilocal method, also from one random shake, which found nothing lower by over 0.02 eV.", "method": {"r²SCAN+rVV10": "Plane-wave PAW in the DFT code, with a cutoff of 450 eV (the middle of a smooth one), 2 × 2 k-points centred on Γ, Gaussian smearing of 0.01 eV extrapolated to zero, and a dipole correction. Spin is collinear, with a free moment. Each site and saddle is converged to 0.03 eV/Å on DFT's own forces, and each saddle's DFT curvature along its path is negative or nearly zero, unless a doubt says otherwise. Forces had an SCF tolerance of 1e-6 eV an atom, which is looser than the default. Each energy had the default, and the program's search for lower electronic states.", "rev-vdW-DF2": "Converged in the same way at its own lattice constant (+0.2%), with a cutoff of 420 eV. Its points began at r²SCAN+rVV10's, and it had no search of its own for other sites or paths.", "PBEsol": "Converged in the same way at its own lattice constant (-0.9%), with a cutoff of 420 eV. Its points began at r²SCAN+rVV10's, and it had no search of its own for other sites or paths.", "HSE06+D3(BJ)": "Single points on r²SCAN+rVV10's structures, at 420 eV, with the search for lower electronic states. D3 has its published weights, under which its coefficients can jump along a path, so the barriers are HSE06's without it. Only each route's highest saddle was repeated.", "search": "The learned potential PET-MAD-S v1.6.0 and then PET-OMat-S v1.0.0, corrected to this case's 18 r²SCAN+rVV10 points, proposed the structures. From 6 unlike places it found 2 sites and traced 2 paths between sites. Exchange with the surface's atoms isn't covered. Every energy here is DFT's, but which sites a saddle joins, and the stability of each point in other directions, rest on that corrected potential.", "left_out": "The energies have no zero-point or thermal part, and no spin–orbit coupling. The cell is neutral, and the surface has no defects but those named."}, "known_errors": ["Against 87 measured barriers on flat faces, mostly of metals, r²SCAN+rVV10's median error is 26% (0.08 eV), more often too high than too low, which misses our mark of 20%. Between cases that share an adatom or a substrate and differ by over 0.1 eV, it has the right order in 169 of 186 pairs, with a mean error of 47% of the mean difference. The measurements have errors too, and those of different laboratories sometimes differ severalfold. Only 9 of them aren't on metals (Ge(001), Si(001), TiO2(110), graphene), and there the median error is 31% (0.09 eV), or 26% in PBEsol.", "Against 26 measured adsorption energies of metal atoms, nearly all on metals, r²SCAN+rVV10's median error is 26% (0.53 eV; always guessing the measured median gives 15%), and it binds too strongly in 21. That misses our mark of 10%.", "A harder search from other starts, begun on another potential, was made for 10 random cases of this sort. It changed 1 of 8 barriers by over 0.03 eV (+0.03 eV), and 1 more had a value in only one of the searches. Rearranged structures are only met by chance, and it met one over 0.1 eV below the usual search's lowest in none of those cases. In one its lowest site was 0.4 eV (15%) higher.", "In 5 random cases on sheets, a wider cell changed barriers by a mean of 0.01 eV (2% of their mean size) and at most 0.02 eV, and adsorption energies by a mean of 0.03 eV (1% of their mean size) and at most 0.08 eV. In 1 case the larger cell gave no barrier."], "meanings": "An adsorption energy is from the clean slab and the free atom, and is negative where the atom binds. A barrier for hopping is the highest saddle on the lowest route that was found from the adatom's lowest site to a copy of it, less that site's energy. A structure counts as rearranged, and not as a site, if an atom of the slab has left its place, or if the adatom lies over 2 Å below where it would touch the slab from above (by covalent radii).", "energies_eV": {"barrier for hopping, in the easiest direction": {"r²SCAN+rVV10": 0.92, "rev-vdW-DF2": 1.003, "PBEsol": 1.203, "HSE06": 0.739}, "adsorption energy": {"r²SCAN+rVV10": -2.164, "rev-vdW-DF2": -2.518, "PBEsol": -3.075, "HSE06+D3(BJ)": -2.152}}, "agreement_between_methods": ["The barrier for hopping spans 0.464 eV among these 4 methods, or 48% of their mean size.", "The adsorption energy spans 0.923 eV among these 4 methods, or 37% of their mean size.", "They agree on the sign of each energy that more than one of them gives."], "rates_per_second": {"about": "At 25, 100, 250 and 400 °C, for crossing one copy of that saddle from the site that its barrier counts from, by transition-state theory with no tunnelling or recrossing. Every method takes r²SCAN+rVV10's prefactors, which treat the adatom alone, on a held slab, as a quantum harmonic oscillator. The prefactors haven't been checked against measurements, and an error of 0.1 eV in a barrier changes a rate 49-fold at 25 °C and 5.6-fold at 400 °C.", "hopping, in the easiest direction": {"prefactor": "1.6e13, 1.6e13, 1.6e13, 1.6e13 (from vibrations of 5.0, 5.1 and 5.1 THz at the site, and 1.9 and 4.4 THz across the saddle)", "r²SCAN+rVV10": "4.6e-3, 6.1e0, 2.2e4, 2.0e6", "rev-vdW-DF2": "1.8e-4, 4.6e-1, 3.4e3, 4.9e5", "PBEsol": "7.6e-8, 9.1e-4, 4.1e1, 1.5e4", "HSE06": "5.3e0, 1.7e3, 1.2e6, 4.6e7", "fastest_over_slowest": "7.0e7, 1.8e6, 3.0e4, 3.0e3"}}, "routes_in_r²SCAN+rVV10": {"barrier for hopping, in the easiest direction": "Routes of this height span the whole plane. On the corrected potential one of them has 2 moves, of 2.0 and 2.0 Å, and advances by (1.6, -2.8) Å."}, "sites_and_saddles_in_r²SCAN+rVV10": {"lowest site": {"place": "the site above W", "nearest_neighbours_A": "3 Se at 2.36, 1 W at 2.77", "height_over_the_clean_slab's_outermost_atom_A": 1.22, "most_displaced_atom_of_the_slab": "Se, by 0.20 Å", "adatom's_Bader_charge_e": 0.19, "adatom's_Hirshfeld_moment_muB": 1.45, "cell's_moment_muB": 2.0, "highest_filled_and_lowest_empty_level_at_the_sampled_k_points_from_the_vacuum_eV": {"r²SCAN+rVV10": [-4.66, -3.8], "HSE06+D3(BJ)": [-4.82, -3.39]}, "atoms_around_the_adatom_A": "Ru 0.00 0.00 0.00; Se 1.80 1.04 -1.13; Se -1.80 1.04 -1.13; Se 0.00 -2.08 -1.13; W 0.00 0.00 -2.77; Se 0.00 3.82 -1.21; Se -3.31 -1.91 -1.21; Se 3.31 -1.91 -1.21"}, "saddle of the hop": {"energy_over_the_lowest_site_eV": 0.92, "place": "0.8 Å from a hexagon's centre", "nearest_neighbours_A": "1 Se at 2.43, 1 Se at 2.44", "height_over_the_clean_slab's_outermost_atom_A": 1.82, "most_displaced_atom_of_the_slab": "W, by 0.08 Å", "adatom's_Bader_charge_e": 0.21, "adatom's_Hirshfeld_moment_muB": 1.81, "cell's_moment_muB": 2.0, "highest_filled_and_lowest_empty_level_at_the_sampled_k_points_from_the_vacuum_eV": {"r²SCAN+rVV10": [-4.19, -3.41], "HSE06+D3(BJ)": [-4.58, -3.15]}, "adatom's_rough_share_of_the_motion_along_the_path": 0.97, "atoms_around_the_adatom_A": "Ru 0.00 0.00 0.00; Se -1.58 -0.18 -1.84; Se 1.59 -0.18 -1.84; Se 0.00 2.63 -1.82; Se 0.00 -3.04 -1.83; W 0.00 -1.18 -3.56"}, "other site 1": {"energy_over_the_lowest_site_eV": 0.857, "place": "a hexagon's centre", "nearest_neighbours_A": "3 Se at 2.53", "height_over_the_clean_slab's_outermost_atom_A": 1.73, "most_displaced_atom_of_the_slab": "Se, by 0.08 Å", "adatom's_Bader_charge_e": 0.21, "adatom's_Hirshfeld_moment_muB": 1.71, "cell's_moment_muB": 2.0, "highest_filled_and_lowest_empty_level_at_the_sampled_k_points_from_the_vacuum_eV": {"r²SCAN+rVV10": [-4.24, -3.46]}, "atoms_around_the_adatom_A": "Ru 0.00 0.00 0.00; Se -1.58 -0.91 -1.74; Se 1.59 -0.91 -1.74; Se 0.00 1.83 -1.74; W 0.00 -1.92 -3.44; W -1.66 0.96 -3.44; W 1.67 0.96 -3.44; Se 0.00 -3.79 -1.74; Se -3.28 1.90 -1.74; Se 3.29 1.90 -1.73"}}, "clean_surface": {"band_edges_on_a_Γ_centred_3x3_mesh_from_the_vacuum_eV": {"r²SCAN+rVV10": [-5.35, -3.64], "HSE06+D3(BJ)": [-5.48, -3.44]}, "the_same_at_the_k_points_of_the_adatom's_runs,_which_can_miss_the_edges": {"r²SCAN+rVV10": [-5.51, -3.41], "HSE06+D3(BJ)": [-5.66, -3.18]}}, "free_atom": {"moment_muB": {"r²SCAN+rVV10": 4.0, "rev-vdW-DF2": 4.0, "PBEsol": 4.0, "HSE06+D3(BJ)": 4.0}}, "run_times": ["r²SCAN+rVV10 scan of a sheet's lattice constant in the DFT code (3 atoms): 15 s on 8 vCPUs (AMD EPYC).", "r²SCAN+rVV10 relaxation of a clean slab (48 atoms): 190 s on 16 vCPUs (AMD EPYC).", "search for sites and paths on the learned potential PET-MAD-S v1.6.0 (49 atoms): 60 s on 8 vCPUs (Intel Xeon).", "r²SCAN+rVV10 single points that steer the search in the DFT code, 4 runs (49 atoms): 237 to 404 s each on 16 vCPUs (AMD EPYC 9755, Intel Xeon, Intel Xeon 6975P-C).", "search for sites and paths on the learned potential PET-OMat-S v1.0.0, corrected to the DFT points so far, 3 runs (49 atoms): 98 to 116 s each on 8 vCPUs (AMD EPYC, Intel Xeon).", "r²SCAN+rVV10 points that settle a minimum, and its search for lower states, in the DFT code, 2 runs (49 atoms): 270 to 291 s each on 16 vCPUs (AMD EPYC, Intel Xeon).", "r²SCAN+rVV10 points that settle a saddle, and its search for lower states, in the DFT code (49 atoms): 525 s on 16 vCPUs (Intel Xeon).", "r²SCAN+rVV10 single point of a clean slab, with the search for lower states, in the DFT code (48 atoms): 168 s on 16 vCPUs (AMD EPYC).", "r²SCAN+rVV10 states of a free atom in the DFT code (1 atoms): 40 s on 8 vCPUs (AMD EPYC).", "r²SCAN+rVV10 single point of a clean slab, for its band edges, in the DFT code (48 atoms): 8 s on one H200.", "r²SCAN+rVV10 single points for the adatom's vibrations in the DFT code, 2 runs (49 atoms): 430 to 790 s each on 16 vCPUs (Intel Xeon, Intel Xeon 6975P-C).", "rev-vdW-DF2 scan of a sheet's lattice constant in the DFT code (3 atoms): 22 s on 8 vCPUs (AMD EPYC).", "rev-vdW-DF2 relaxation of a clean slab, 2 runs (48 atoms): 28 to 226 s each on 16 vCPUs (Intel Xeon).", "rev-vdW-DF2 single point of a clean slab, with the search for lower states, in the DFT code (48 atoms): 161 s on 16 vCPUs (Intel Xeon).", "rev-vdW-DF2 states of a free atom in the DFT code (1 atoms): 24 s on 8 vCPUs (AMD EPYC).", "rev-vdW-DF2 points that settle a minimum, and its search for lower states, in the DFT code (49 atoms): 317 s on 16 vCPUs (Intel Xeon).", "rev-vdW-DF2 points that settle a saddle, and its search for lower states, in the DFT code (49 atoms): 584 s on 16 vCPUs (Intel Xeon).", "PBEsol scan of a sheet's lattice constant in the DFT code (3 atoms): 18 s on 8 vCPUs (AMD EPYC).", "PBEsol relaxation of a clean slab, 2 runs (48 atoms): 20 to 72 s each on 16 vCPUs (AMD EPYC, Intel Xeon).", "PBEsol single point of a clean slab, with the search for lower states, in the DFT code (48 atoms): 121 s on 16 vCPUs (Intel Xeon).", "PBEsol states of a free atom in the DFT code (1 atoms): 14 s on 8 vCPUs (AMD EPYC).", "PBEsol points that settle a minimum, and its search for lower states, in the DFT code (49 atoms): 211 s on 16 vCPUs (AMD EPYC).", "PBEsol points that settle a saddle, and its search for lower states, in the DFT code (49 atoms): 221 s on 16 vCPUs (AMD EPYC).", "HSE06+D3(BJ) single point of a clean slab, with the search for lower states, in the DFT code (48 atoms): 1,375 s on 32 vCPUs (AMD EPYC 9755).", "HSE06+D3(BJ) states of a free atom in the DFT code (1 atoms): 29 s on 8 vCPUs (AMD EPYC).", "HSE06+D3(BJ) single point of a clean slab, for its band edges, in the DFT code (48 atoms): 103 s on 32 vCPUs (AMD EPYC 9755).", "HSE06+D3(BJ) single points, with the search for lower states, in the DFT code (49 atoms): 4,123 s on 32 vCPUs (AMD EPYC 9755)."]}